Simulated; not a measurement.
{"formula": "BaVAsO6", "space_group": "P312", "property": "dielectric response", "method": {"name": "r²SCAN perturbation theory, at 0 K", "program": "dft"}, "notes": ["The indices and the reflectance, at normal incidence, hold well below the gap and above the vibrations, and the polarisability is by Clausius and Mossotti's relation. A single permittivity is a mean over directions, and the single index and the reflectance follow from the mean electronic permittivity. The principal indices are listed lowest first, and the birefringence is their spread.", "Tensors have x along a and y in the plane of a and b, and a Born tensor is that of the atom at its site's listed position, with a row for each direction of the field.", "The listed frequencies are harmonic, at Γ and transverse, with each degenerate set given once, and a negative one is imaginary. Stability away from Γ wasn't calculated.", "The remaining notes are on the crystal's structure and ground state.", "The gap in r²SCAN is typically 20 to 30% too narrow, by our tests."], "caution": "Some of these results are doubtful; see the notes after them.", "structure": {"cell": {"a": 4.983, "c": 5.75}, "sites": [["Ba", "1a", 0, 0, 0], ["V", "1d", "1/3", "2/3", 0.5], ["As", "1f", "2/3", "1/3", 0.5], ["O", "6l", 0.3991, 0.0058, 0.6829]], "relaxed_in": "r²SCAN", "starting_structure": "a calculated one from the Alexandria database"}, "values": {"static_permittivity": null, "electronic_permittivity": 4.38, "ionic_permittivity": null, "refractive_index": 2.09, "principal_refractive_indices": [1.85, 2.204, 2.204], "birefringence": 0.354, "reflectance_below_the_gap": 0.125, "electronic_polarisability_Å3_per_formula_unit": 15.6, "static_permittivity_tensor": null, "electronic_permittivity_tensor": [[4.86, 0, 0], [0, 4.86, 0], [0, 0, 3.42]], "born_charges_e": [{"site": "Ba", "mean": 2.96, "tensor": [[2.49, 0, 0], [0, 2.49, 0], [0, 0, 3.9]]}, {"site": "V", "mean": 5.29, "tensor": [[6.15, 0, 0], [0, 6.15, 0], [0, 0, 3.57]]}, {"site": "As", "mean": 4.69, "tensor": [[6.19, 0, 0], [0, 6.19, 0], [0, 0, 1.69]]}, {"site": "O", "mean": -2.16, "tensor": [[-1.58, 0.44, 0.43], [0.35, -3.36, -0.53], [0.52, -0.36, -1.53]]}], "infrared_active_frequencies_cm-1": [-77, 95, 135, 195, 264, 316, 378, 450, 509, 533, 580, 624, 696], "permittivity_that_each_adds": null, "other_optical_frequencies_cm-1": [286, 697, 735], "highest_polar_longitudinal_frequency_cm-1": 720}, "ground_state": {"method": "r²SCAN", "program": "dft", "energy_above_hull_meV_per_atom": 83, "magnetic_order": "none"}, "notes_on_the_results": {"notes": ["The static permittivity is too unsure to count as a result. A vibration at Γ is imaginary, at 77i cm⁻¹, so in r²SCAN the crystal would distort, unless zero-point motion or heat holds it. The ions' response holds only at a minimum. Moving the atoms along the vibration at 77i cm⁻¹ would lower the space group to P3. From the electrons and the real vibrations alone, the static permittivity would be 19.5 in the plane of a and b and 6.72 along c, with a mean of 15.3. That leaves out a polar vibration that came out imaginary or at zero, so a real crystal's value may be far higher for a field along that vibration's dipole.", "The lowest optical vibration's kinetic energy is 47% As and 36% V, and the highest one's 100% O.", "The remaining notes are on the crystal's structure and ground state.", "The crystal lies 83 meV per atom above another structure of this formula, one from the Materials Project in space group P2_1/c."], "on_the_method": {"known_error": "In our tests against measurements, in r²SCAN, electronic permittivities under 5, in transition metals' compounds, were typically 10% off (4 crystals)."}}, "run_times": {"this_property": ["r²SCAN DFPT Γ-point phonons, permittivity and Born charges with their ground state (9 atoms, 150 k-points, further k-points of its own for the field's response): 20 s on 16 vCPUs (Intel Xeon)."]}}